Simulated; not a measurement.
{"formula": "HfZr3C2S2", "space_group": "P3m1", "property": "electric field gradients and quadrupole couplings", "method": {"name": "r²SCAN", "program": "dft", "known_error": "In our tests on 74 crystals, 83 quadrupole couplings of various elements lay typically 10% from the measured ones, and within 25% four times in five, though small ones can be far off."}, "notes": ["The gradients are for atoms at rest. Vzz is the tensor's principal value of largest size. A coupling is the size of eQVzz/h, for the isotope's tabulated quadrupole moment Q (Stone, IAEA, INDC(NDS)-0833, 2021). A site's number counts its element's sites in the structure's order.", "Spin–orbit coupling is left out, which can move the gradients at and beside Hf. In our tests it moved some heavy elements' by next to nothing, and Bi's in Bi₂Se₃ by over half."], "structure": {"cell": {"a": 3.415, "c": 12.159}, "sites": [["Hf", "1a", 0, 0, 0], ["Zr", "1a", 0, 0, 0.299], ["Zr", "1b", "1/3", "2/3", 0.5003], ["Zr", "1b", "1/3", "2/3", 0.8008], ["C", "1c", "2/3", "1/3", 0.3993], ["C", "1c", "2/3", "1/3", 0.9046], ["S", "1a", 0, 0, 0.6509], ["S", "1b", "1/3", "2/3", 0.1469]], "relaxed_in": "r²SCAN", "starting_structure": "a calculated one from the Open Quantum Materials Database"}, "values": {"sites": {"Hf": {"Vzz_1e21_V_per_m2": 3.53, "asymmetry": 0.0, "isotope": "177Hf", "quadrupole_coupling_size_MHz": 288, "highest_NQR_line_MHz": 61.6}, "Zr1": {"Vzz_1e21_V_per_m2": 1.13, "asymmetry": 0.0, "isotope": "91Zr", "quadrupole_coupling_size_MHz": 4.79, "highest_NQR_line_MHz": 1.44}, "Zr2": {"Vzz_1e21_V_per_m2": 0.82, "asymmetry": 0.0, "isotope": "91Zr", "quadrupole_coupling_size_MHz": 3.48, "highest_NQR_line_MHz": 1.04}, "Zr3": {"Vzz_1e21_V_per_m2": 0.34, "asymmetry": 0.0, "isotope": "91Zr", "quadrupole_coupling_size_MHz": 1.46, "highest_NQR_line_MHz": 0.438}, "C1": {"Vzz_1e21_V_per_m2": 0.45, "asymmetry": 0.0}, "C2": {"Vzz_1e21_V_per_m2": 0.39, "asymmetry": 0.0}, "S1": {"Vzz_1e21_V_per_m2": 2.74, "asymmetry": 0.0, "Vzz_axis": "along c", "isotope": "33S", "quadrupole_coupling_size_MHz": 4.61, "highest_NQR_line_MHz": 2.3}, "S2": {"Vzz_1e21_V_per_m2": 2.69, "asymmetry": 0.0, "Vzz_axis": "along c", "isotope": "33S", "quadrupole_coupling_size_MHz": 4.51, "highest_NQR_line_MHz": 2.25}}}, "ground_state": {"method": "r²SCAN", "program": "dft", "energy_above_hull_meV_per_atom": 0, "magnetic_order": "none"}, "notes_on_the_results": {"notes": ["By Löwdin's projections, S1's p orbital along the axis of Vzz holds 1.53 electrons, and the two across it 1.59 each on average; S2's p orbital along the axis of Vzz holds 1.53 electrons, and the two across it 1.58 each on average. These counts move charge from anions to cations, so they compare only between sites with like neighbours, and to about 0.03 electron. In our tests an imbalance of under 0.2 electron followed the gradient poorly.", "At Hf, Zr1, Zr2, Zr3, C1 and C2, a coarser mesh of k-points may change the gradient by up to a quarter, or by 0.04 × 10²¹ V/m² where it is small."]}, "run_times": {"this_property": ["r²SCAN single point with electric field gradients, 2 runs (8 atoms): 15 s (1,800 k-points) and 24 s (4,032 k-points) on 16 vCPUs (AMD EPYC).", "r²SCAN single point (8 atoms, 900 k-points): 34 s on 4 vCPUs (AMD EPYC).", "Together these used 13 vCPU-minutes."]}}